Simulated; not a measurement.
{"formula": "Sr2Rh2Zn15", "space_group": "R-3m", "property": "orbital make-up of the electronic states", "method": {"name": "r²SCAN, with Löwdin's projections of the states", "program": "our DFT code", "known_error": "In our tests on 61 crystals, our DFT code and VASP agreed within 0.05 eV on a centre and 1 point on a share nine times in ten, but another choice of orbitals often changes a share by 10 to 60% of itself, and typically moves a centre by 0.1 eV, or by 0.3 for an early metal's d and 0.7 for a metal's p."}, "notes": ["Our DFT code projects the states on free atoms' orbitals, made orthogonal by Löwdin's method, and our own script averages over energy, so counts and shares are approximate.", "A shell's centre is the mean energy of the middle 80% of its filled states, over all its element's atoms, and its marks are the means around their 10% and 90% points. Its count includes its share of the bonds, so a formally empty shell has one too.", "In our tests against measurement (in arXiv:1505.05245 and arXiv:2007.11150), r²SCAN put the d states of Zn and Cd 1.6 to 3.2 eV too high.", "Energies are from the Fermi level, and states are counted down to −12 eV, or −17 for Zn 3d. A shell may have gaps between its marks, so its centre is a mean and needn't be a level. Weight in a distant band can pull a mark far out, and the centre too.", "Densities of states are of both spins, and are converged to about 5%, except beside narrow peaks and in dips. Those at the Fermi level are averaged over about 0.1 eV, so beside a steep edge they take in its tail.", "The empty d shell of Sr is projected on for the shares, and not for the counts.", "The d shell of Sr is wide enough to take in part of the neighbours' states, so its weight at the Fermi level can be too high."], "caution": "Some of these results are doubtful; see the notes after them.", "structure": {"cell": {"a": 9.063, "c": 13.069}, "sites": [["Sr", "6c", 0, 0, 0.3417], ["Rh", "6c", 0, 0, 0.1055], ["Zn", "9d", 0.5, 0, 0.5], ["Zn", "18f", 0.278, 0, 0], ["Zn", "18h", 0.1621, 0.8379, 0.1793]], "relaxed_in": "r²SCAN", "starting_structure": "a calculated one from the Alexandria database"}, "values": {"filled_shells": {"Rh 4d": {"electrons_per_atom": 8.8, "centre_eV": -2.06, "lower_mark_eV": -4.2, "upper_mark_eV": -0.7}, "Zn 3d": {"electrons_per_atom": 10.0, "centre_eV": -7.57, "lower_mark_eV": -8.2, "upper_mark_eV": -7.0}}, "states_at_the_fermi_level_per_eV_per_atom": 0.38, "mean_states_per_eV_per_atom_in_ranges_from_the_fermi_level": {"−1.5 to 0 eV": 0.48, "−0.3 to 0 eV": 0.39, "0 to 0.3 eV": 0.32, "0 to 1.5 eV": 0.3}, "shares_at_the_fermi_level_percent": {"Sr 4d": 20, "Rh 4d": 20, "Zn 3d": 2, "the rest": 58}, "states_at_the_fermi_level_per_eV_per_atom_of_its_element": {"Sr 4d": 0.73, "Rh 4d": 0.71, "Zn 3d": 0.009}}, "ground_state": {"method": "r²SCAN", "program": "our DFT code", "energy_above_hull_meV_per_atom": 59, "magnetic_order": "none"}, "notes_on_the_results": {"notes": ["Within 1.5 eV of the Fermi level the density of states, per eV and atom and averaged over about 0.1 eV, is highest (0.57) at −0.55 eV. Within 1.5 eV of the Fermi level it is lowest (0.22) at +1.15 eV.", "The rest of the states lies in shells that aren't named, such as most elements' outer s, or in no orbital, as between the atoms. At the Fermi level it is so large that the named shells are a poor description. Most metals' empty p shells aren't projected on, so their neighbours' counts and shares take in part of that weight."]}, "run_times": {"this_property": ["Our DFT code, r²SCAN single point with density of states, 2 runs (19 atoms, 6×6×6 k-mesh, 10×10×10 k-mesh for the density of states): 23 to 52 s each on 16 vCPUs (AMD EPYC).", "Of these, the runs added for the analysis of the shells (methods run: r²SCAN) used 14 vCPU-minutes.", "Of these, the runs added for the analysis of the Fermi level (methods run: r²SCAN) used 6.1 vCPU-minutes.", "A calculation may also rest on runs that weren't added for it."]}}